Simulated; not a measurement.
{"formula": "SbI3", "space_group": "R-3", "property": "relaxed structure and ground state", "method": {"name": "r²SCANh", "program": "dft", "in_general": "The crystal is relaxed with density functional theory in a plane-wave PAW code, using r²SCANh, a hybrid of r²SCAN with a tenth of exact exchange, with spin. DFT starts from a learned potential's guess (PET-MAD or PET-OMat) where that lies near the starting structure, and from the starting structure too where the guess goes far. A few collinear magnetic orders are tried wherever a moment survives, and the relaxation keeps the starting symmetry unless such an order lowers it. All this is at 0 K, for perfectly ordered crystals, without zero-point energy, spin–orbit coupling, a Hubbard U or long-range dispersion forces. Here r²SCAN relaxes each crystal first and searches its magnetic orders. r²SCANh then relaxes it again on a coarser k-mesh, and its energy is corrected to the usual mesh by the change that r²SCAN shows between the two. That leaves an error of about 2 meV per atom in an insulator, and up to 20 in a metal. Where both functionals give a crystal no moments and a gap of over 0.15 eV, and r²SCAN shows that the coarser mesh displaces its structure, that is corrected in the same way.", "caveats": ["Spin–orbit coupling, which is left out, may narrow this gap. In our tests on 207 iodides, pooled over methods from PBE and r²SCAN to hybrids and G₀W₀, it took 0.2 eV off the gap in the median, and up to 0.5."]}, "structure": {"cell": {"a": 7.618, "c": 21.565}, "sites": [["Sb", "6c", 0, 0, 0.1781], ["I", "18f", 0.0189, 0.3476, 0.9166]], "relaxed_in": "r²SCANh", "starting_structure": "a measured one from the Crystallography Open Database", "before_relaxation": {"space_group": "R-3", "cell": {"a": 7.48, "c": 20.9}, "sites": [["Sb", "6c", 0, 0, 0.182], ["I", "18f", 0.002, 0.3415, 0.9195]]}}, "values": {"volume_Å3_per_atom": 45.16, "density_g_per_cm3": 4.62, "formation_energy_eV_per_atom": -0.389, "band_gap_eV": 2.91, "least_direct_gap_eV": 2.94, "magnetic_order": "none"}, "measured": ["Measured at an unlisted temperature: a = 7.480 Å and c = 20.900 Å (Zeitschrift für Kristallographie 123, 67, 1966; COD 8104286). The relaxed volume is 7.0% larger. In the measured cell, the relaxed fractional coordinates put every atom within 0.13 Å of its measured place."], "notes_on_the_results": {"notes": ["Relaxed SbI₃: space group R-3, 8 atoms in the primitive cell, 45.16 Å³ per atom, 4.62 g/cm³", "Neighbours: Sb has 6 I (3 at 2.87 and 3 at 3.29 Å). I has 2 Sb at 2.87 and 3.29 Å (92° apart).", "The strongest bonds, judged by their lengths, form layers, and the shortest contact between those is I–I at 4.37 Å.", "DFT ends in this structure both from the starting structure and from a learned potential's guess.", "Formation energy: −0.389 eV per atom, from rhombohedral Sb (space group R-3m) and solid I₂ (space group Cmce).", "Magnetism: no moments.", "r²SCAN had relaxed the crystal to 44.35 Å³ per atom.", "Band gap (r²SCANh): 2.91 eV, indirect, from the zone-boundary point k = (0, 0, 1.5) to a point near k = (0, 0, 0.75). At their nearest, the two edges' k-points lie 0.22 Å⁻¹ apart. The least direct gap is 2.94 eV, at the zone-boundary point k = (0, 0, 1.5). Spin–orbit coupling, which is left out, may narrow this gap. In our tests on 207 iodides, pooled over methods from PBE and r²SCAN to hybrids and G₀W₀, it took 0.2 eV off the gap in the median, and up to 0.5. On this structure r²SCAN's gap is 2.45 eV, and its least direct gap is 2.48 eV. Here k is in the reciprocal axes of the conventional cell."]}, "run_times": {"this_calculation": ["r²SCAN single point, 4 runs (8 atoms): from 4 s (16 k-points) to 22 s (3×3×3 k-mesh, spin-polarised) on 4 vCPUs, summing to 64 s.", "r²SCAN relaxation, 3 runs (8 atoms): from 22 s (25 k-points, 4 steps) to 78 s (3×3×3 k-mesh, 13 steps) on 4 vCPUs, summing to 2.4 min.", "r²SCAN relaxation (8 atoms, 100 k-points, 4 steps): 21 s on 16 vCPUs (AMD EPYC).", "r²SCANh relaxation (8 atoms, 16 k-points, 9 steps): 3.1 min on 16 vCPUs (AMD EPYC).", "r²SCAN single point with band energies, 2 runs (8 atoms, 3×3×3 k-mesh): 11 s (bands at 26 k-points) and 31 s (bands at 50 k-points) on 4 vCPUs.", "r²SCANh single point with band energies (8 atoms, 3×3×3 k-mesh, bands at 5 k-points): 1.7 min on 16 vCPUs (Intel Xeon).", "Together these used 99 vCPU-minutes."]}}